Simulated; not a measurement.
{"formula": "Li4Hg4In3", "space_group": "P2/m", "property": "plasma frequency and Fermi velocity", "method": {"name": "r²SCAN", "program": "The DFT code and BoltzTraP2 26.3.1", "known_error": "In our tests on 28 metals, its plasma frequencies missed the measured ones by 13% in the median and were mostly too high, most of all in the magnets Fe and FeSn, at 1.7 and 2.6 times the measured."}, "notes": ["BoltzTraP2 interpolated the bands from 5208 irreducible k-points. The sums over the Fermi surface are at 300 K, without spin–orbit coupling. The plasma frequency is Drude's, unscreened. All electrons are taken to have one mean free path λ, which isn't calculated. Correlations that make electrons heavier are left out."], "structure": {"cell": {"a": 7.784, "b": 3.222, "c": 9.599, "beta": 108.99}, "sites": [["Li", "2m", 0.2842, 0, 0.3], ["Li", "2m", 0.2752, 0, 0.8507], ["Hg", "2n", 0.0026, 0.5, 0.6663], ["Hg", "2n", 0.4042, 0.5, 0.109], ["In", "1b", 0, 0.5, 0], ["In", "2n", 0.3503, 0.5, 0.5833]], "relaxed_in": "r²SCAN", "starting_structure": "a calculated one from the Alexandria database"}, "values": {"plasma_frequency_eV": 5.89, "rms_fermi_velocity_1e5_m_per_s": 9.37, "resistivity_times_mean_free_path_1e-16_ohm_m2": 14.2, "lowest_plasma_frequency_eV": 5.37, "highest_plasma_frequency_eV": 6.27, "resistivity_times_mean_free_path_along_best_axis_1e-16_ohm_m2": 12.7, "resistivity_times_mean_free_path_along_worst_axis_1e-16_ohm_m2": 16.5}, "ground_state": {"method": "r²SCAN", "program": "dft", "energy_above_hull_meV_per_atom": 11, "magnetic_order": "none"}, "notes_on_the_results": {"notes": ["The plasma frequency is 6.27 eV at 6° from a, 5.99 along b and 5.37 at 6° from the normal to the ab plane, with a root mean square of 5.89. On their own k-mesh, these sums have 0.31 states per eV and atom at the Fermi level.", "The resistivity times λ is 12.7 × 10⁻¹⁶ Ω m² at 8° from the normal to the bc plane, 13.9 along b and 16.5 at 8° from c, with a harmonic mean of 14.2."]}, "run_times": {"this_property": ["r²SCAN single point with band energies, 11 runs (11 atoms, 200 k-points): from 5 s (bands at 95 k-points) to 74 s (bands at 1,736 k-points) on 16 vCPUs, summing to 6.5 min.", "BoltzTraP2, band interpolation and Boltzmann transport, 4 runs (11 atoms): from 13 s (7 bands, 95 irreducible k-points) to 31 s (8 bands, 640 irreducible k-points) on 4 vCPUs (AMD EPYC), summing to 90 s.", "BoltzTraP2, band interpolation and Boltzmann transport (11 atoms, 9 bands, 5,208 irreducible k-points): 93 s on 32 vCPUs (AMD EPYC).", "Together these used 2.6 vCPU-hours."]}}